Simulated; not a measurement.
{"formula": "Yb2Ni12P7", "space_group": "P-6", "property": "a calculation that gave no result", "of": "relaxed structure and ground state", "method": {"name": "AM05", "program": "VASP 6.6.1", "in_general": "The crystal is relaxed with density functional theory in VASP, a plane-wave PAW code, using AM05, a GGA functional, with spin. DFT starts from a learned potential's guess (PET-MAD or PET-OMat) where that lies near the starting structure, and from the starting structure too where the guess goes far. A few collinear magnetic orders are tried wherever a moment survives, and the relaxation keeps the starting symmetry unless such an order lowers it. All this is at 0 K, for perfectly ordered crystals, without zero-point energy, spin–orbit coupling, a Hubbard U or long-range dispersion forces. VASP gives the energies, forces and stresses, and our own optimiser moves the atoms and the cell, with the stress corrected for the finite cutoff."}, "notes": ["Its times may leave out other runs that it had begun."], "structure": {"relaxed_in": null, "starting_structure": "a calculated one from the Materials Project", "before_relaxation": {"space_group": "P-6", "cell": {"a": 9.016, "c": 3.658}, "sites": [["Yb", "1a", 0, 0, 0], ["Yb", "1d", "1/3", "2/3", 0.5], ["Ni", "3j", 0.1019, 0.394, 0], ["Ni", "3j", 0.3903, 0.2104, 0], ["Ni", "3k", 0.0469, 0.764, 0.5], ["Ni", "3k", 0.5464, 0.1195, 0.5], ["P", "1e", "2/3", "1/3", 0], ["P", "3j", 0.0746, 0.6274, 0], ["P", "3k", 0.2617, 0.0375, 0.5]]}}, "notes_on_the_results": {"notes": ["The electrons did not reach self-consistency."]}, "run_times": {"this_calculation": ["VASP, AM05 single point (21 atoms, 20 k-points, spin-polarised, light settings): 23 min on 32 vCPUs (Intel Xeon).", "The learned potential PET-OMat, finite-difference Hessian to precondition DFT's relaxation (21 atoms): 12 s on 4 vCPUs (AMD EPYC).", "VASP, AM05 relaxation, with its SCF unconverged, 2 runs (21 atoms, 128 k-points): 15 min each on 32 vCPUs (Intel Xeon).", "VASP, check of an input that wasn't run, unfinished: 1 s on 32 vCPUs (Intel Xeon).", "Together these used 29 vCPU-hours."]}}